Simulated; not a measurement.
{"formula": "ZrO2", "space_group": "Pca2_1", "property": "point defect", "of": {"defect": "Ga on Zr's site"}, "method": {"name": "HSE06 supercell at one k-point, with the atoms relaxed from where r²SCAN left them after a search in PBEsol, and corrected for its size, with r²SCAN's changes of energy in a larger supercell of 192 atoms", "program": "VASP 6.6.1, with our DFT code for the band gap and the permittivities, and pydefect 0.10.1 for the correction", "known_error": "Only two deep acceptors' levels were checked, which were 0.06 and 0.13 eV deeper than measured; those tests had no larger supercell and no relaxation in the hybrid. This method failed a later check on impurities of many sorts, though it would have passed without the cases in Ge. It missed 11 of 52 measured levels, and we allowed at most a fifth. With each missed one put at a band edge, it was off by 17% of the gap on average, and a guess of mid-gap by 24%. That leaves out 54 more, which it hadn't settled or hadn't been run for. Of the 33 in hosts other than Ge it missed 2, and was off by 9%, against that guess's 24%."}, "notes": ["Charges from +1 to −1 were calculated, in a supercell of 96 atoms whose images lie 10.6 Å apart. There, at one mean-value k-point, away from Γ, VASP relaxed 27 defect structures with PBEsol, and then, with r²SCAN, the best at each charge that the defect held. A relaxation stops, often at its first step in the second functional, once it is predicted to gain under 4 meV more in the first or 8 meV in the second, and that gain is counted. One that runs out of steps may have up to 50 meV left. The size correction (after Kumagai and Oba) uses a static permittivity of 22 to 28 by axis.", "No charge more negative than −1 was calculated, so any level at which this Ga takes electrons into its own s shell is missing. This Ga has no valence electron left to give once the defect's charge is −1, so at +1 the further holes are on the host's atoms. Only the nearest neighbours are listed, so longer bonds may be left out.", "The remaining notes are on the crystal's structure and ground state.", "The gap in r²SCAN is typically 20 to 30% too narrow, by our tests."], "caution": "Some of these results are doubtful; see the notes after them.", "values": {"host_band_gap_eV": 5.51, "stable_charges": [1, -1], "further_charges_may_be_stable": true, "transition_levels": [{"charges": "+1/-1", "above_valence_band_eV": 1.24, "below_conduction_band_eV": 4.26}]}, "structure": {"cell": {"a": 5.287, "b": 5.073, "c": 5.098}, "sites": [["Zr", "4a", 0.0306, 0.2336, 0], ["O", "4a", 0.1342, 0.4323, 0.3582], ["O", "4a", 0.2294, 0.9637, 0.7512]], "relaxed_in": "r²SCAN", "starting_structure": "a calculated one from the Materials Project"}, "ground_state": {"method": "r²SCAN", "program": "our DFT code", "energy_above_hull_meV_per_atom": 17, "magnetic_order": "none"}, "notes_on_the_results": {"notes": ["VASP then relaxed the perfect cell and three of the defect's structures in HSE06, on the same lattice. The perfect cell's atoms moved by up to 0.02 Å, which gained 0.04 eV, and the defect's structures were given the same moves beforehand. The valence-band top is the perfect cell's highest level, moved by r²SCAN's step from its k-point to the true top. The gap of 5.51 eV is HSE06's by our DFT code on r²SCAN's structure, plus the 0.01 eV by which relaxing widened it at the cell's k-point.", "With r²SCAN, VASP also relaxed the states that are stable or nearly so in a larger supercell, of 192 atoms whose images lie 14.4 Å apart, and corrected them likewise. That changed their energies by −0.02 eV at +1, +0.01 eV at 0 and +0.01 eV at −1. HSE06 wasn't run in that cell, and its energies at those charges are given the same changes.", "As the Fermi level rises through the gap, the defect's charge goes from +1 to −1. (+1/−1) lies 1.24 eV above the valence-band top and 4.26 eV below the conduction-band bottom. It takes more than one electron at once (negative U), and there the charge 0 lies 0.35 eV higher.", "Counting from the valence-band top, the study from r²SCAN's energies, in HSE06's gap of 5.50 eV on r²SCAN's structure, has (+1/−1) at 1.09 eV.", "At a charge of −1, it has 6 O at 1.95 to 2.25 Å, where Zr had 7 O at 2.04 to 2.29 Å (of which 1 O is now 2.78 Å away). At a charge of +1, it has 5 O at 1.87 to 2.05 Å, where Zr had 7 O at 2.04 to 2.29 Å (of which 2 O are now 2.42 to 2.56 Å away), and lies 0.4 Å off the site, and one O atom has moved 1.1 Å off its site, and two O have formed a bond of 1.47 Å.", "The defect's own relaxation in HSE06 gained 0.05 eV at +1, 0.05 eV at 0 and 0.02 eV at −1.", "The following capture's numbers are only for information, and aren't settled, since one of its two states isn't counted as stable. At a charge of 0 the defect can capture an electron from the conduction-band bottom, which frees 4.62 eV. The atoms then move, by 2.8 amu^½ Å in mass-weighted distance, and give 1.37 eV to phonons, so the emission peaks at 3.25 eV. Of that relaxation, 0.33 eV is the correction for the cell's size, mostly for the ions' polarisation beyond it. The motion and its forces are only those within the cell. By the forces that set off that motion, the phonons' mean energy is 50 meV, and so the Huang–Rhys factor is 27. That makes the band 0.62 eV wide at half its height in the cold, and 0.71 eV at 300 K. The two states' parabolas cross 1.9 eV up, which is the classical barrier to capture without light. Any error in HSE06's gap passes into these energies. This capture is at the level (0/−1), 0.89 eV above the valence-band top and 4.62 eV below the conduction-band bottom. That isn't among the levels above, since the state at a charge of 0 misses being stable by 0.35 eV where it comes nearest. In that state, with one unpaired electron and 73% of the atoms' spin on one O, it has 6 O at 1.99 to 2.07 Å, where Zr had 7 O at 2.04 to 2.29 Å (of which 1 O is now 2.80 Å away), and lies 0.3 Å off the site.", "HSE06 often makes so wide a gap too narrow, by a few tenths of an eV or, in the widest, by over 2 eV, so levels may lie further from one edge or both than is given, and one just inside the true gap may be missed.", "The functionals r²SCAN, HSE06 and DD-RSH-CAM agree that this defect can turn positive (a donor level) or negative (an acceptor level), and that it is stable at a charge of +1 and −1. A level counts here however deep it is, and needn't dope the crystal. Further charges may be stable in each. The one level that can be compared is (+1/−1): r²SCAN, HSE06 and DD-RSH-CAM put it 20%, 23% and 30% of the way up their gaps, and differ by 10% of the gap. These results aren't independent: each hybrid starts from r²SCAN's structures and spins and tries no other charge, and r²SCAN takes HSE06's band edges.", "Across a series of dopants on Zr's site in this crystal, r²SCAN, HSE06 and DD-RSH-CAM agree on the trend of the levels that all three give as values. Among 12 dopants, 24 pairs of those levels have the same charges and lie at least 5% of the gap apart in some functional, and all three put 24 of these pairs in the same order. That leaves out any level that one of them doesn't settle, on which they may agree less. On whether a dopant can turn positive, negative, both or neither anywhere in the gap, they agree for 9 of the 10 whose stable charges all three give.", "The remaining notes are on the crystal's structure and ground state.", "The crystal lies 17 meV per atom above another structure of this formula, a measured one (COD 2300296) in space group P2_1/c."]}, "run_times": {"this_property": ["Our DFT code, r²SCAN single point (12 atoms, 72 k-points): 4 s on 4 vCPUs (AMD EPYC).", "Our DFT code, HSE06 single point with band energies (12 atoms, 36 k-points, bands at 8 k-points): 55 s on 16 vCPUs (Intel Xeon).", "Our DFT code, r²SCAN single point with band energies (12 atoms, 128 k-points, bands at 4 k-points): 6 s on 4 vCPUs (AMD EPYC).", "Our DFT code, r²SCAN DFPT Γ-point phonons, permittivity and Born charges with their ground state (12 atoms, 72 k-points, further k-points of its own for the field's response): 13 s on 16 vCPUs (AMD EPYC).", "pydefect, finite-size charge corrections, 32 runs: 2 to 3 s each on 4 vCPUs, summing to 67 s.", "Its runs, timed or not, include those on the perfect crystal, and the semilocal search for the defect's structures."]}}